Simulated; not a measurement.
{"material": "Ge/GaAs₀.₉₃₇₅Sb₀.₀₆₂₅ on Ge(110)", "family": "junctions between semiconductors of different families", "design": {"substrate": "Ge", "face": "110", "first": "Ge", "second": "GaAs0.9375Sb0.0625"}, "junction": "Ge/GaAs₀.₉₃₇₅Sb₀.₀₆₂₅ on Ge(110)", "substrate": "Ge", "face": "110", "method": "VASP. Each layer is strained to the substrate's lattice and relaxed in r²SCAN+rVV10. Its band edges are HSE06's, plus the shift that spin–orbit coupling gives the valence edge in r²SCAN. A superlattice of the two, relaxed in r²SCAN, lines them up. An alloy's conduction edge is the centre of its lowest unfolded valley. Its valence edge comes from the centre of its cell's three top levels, split again by the standard three-band formula, with its parents' calculated splitting under this strain and the cell's own strength of spin–orbit coupling.", "check_against_measurements": {"summary": "Against 14 measured junctions between families, the barrier for holes missed by 0.38 eV on average and by up to 0.75. Ten have germanium or its tin alloy as one side, six of them from one laboratory, and all ten steps came out too large in size. Only two join a III–V to a II–VI, and both came out about 0.2 eV too small. The other two, with silicon and copper chloride, came out 0.6 eV too small, and silicon-rich layers were left out of these rules after that was seen. Ten were measured on (001), where the offset depends on the interface's make-up, and all were calculated on (110). Barriers for electrons missed by 0.34 on average, their changes were no better than predicting none, and the gaps weren't scored.", "properties": {"barrier for holes": {"bar": "missed, with values 0.38 eV off on average against a bar of 0.34, though its error in a change is 0.17 where predicting no change has 0.49", "least_change_taken_as_resolved": "0.65 eV"}}, "failed": {"barrier for electrons": "an error in a change of 0.34 eV, against a bar of 0.17 and 0.33 for predicting no change"}}, "limits": "The atoms are at rest and the interfaces abrupt. Each layer is taken as coherent and uniform, whether or not it could be grown so. This method's gaps are mostly too small, by up to about 0.3 eV in cubic III–V compounds, 0.5 in cubic II–VI ones and 0.9 in ZnO, so it can close a narrow gap that is really open. Real interfaces between families mix and dope each other, which is left out. Against the centre of the top levels in cells of 256 atoms, in r²SCAN without spin–orbit coupling, an alloy's valence edge was mostly within 0.04 eV, but up to 0.12 too low in alloys of very unlike anions, whose highest, partly localised level lay up to 0.18 above it. The small cell also mixes the valleys, so the conduction edge can lie 0.3 eV above the cell's lowest level, and is then uncertain by about 0.1.", "definition": "A barrier is the step in energy that a carrier meets in passing from the first layer into the second, as the mean of the superlattice's two interfaces. For electrons it is the second layer's conduction edge less the first's, and for holes the first layer's valence edge less the second's.", "barriers_eV": {"HSE06": {"electrons": -0.032, "holes": 0.482}, "HSE06 with spin–orbit coupling": {"electrons": -0.032, "holes": 0.463}}, "alignment_as_calculated": "of type II, with electrons in the second layer and holes in the first, whose edges lie 0.68 eV apart, though its smaller barrier is near enough to zero for the method's error to change the type", "first_layer": {"material": "Ge", "cell": "four atoms", "unstrained_a_by_Vegards_law_A": 5.65, "mean_strain_in_plane_percent": 0.0, "strain_along_growth_axis_percent": -0.0, "mean_tensile_stress_in_plane_GPa": -0.1, "mean_bond_lengths_A": {"Ge–Ge": 2.447}, "band_gap_eV": {"HSE06": 0.812, "HSE06 with spin–orbit coupling": 0.716}, "HSE06_valleys_above_conduction_edge_eV": {"L": [-0.0, -0.0, 0.0, 0.0], "Γ": [0.09], "Δ": [0.24, 0.24, 0.24], "X": [0.44, 0.44, 0.44]}, "r2SCAN_splitting_of_top_two_valence_bands_eV": 0.0, "structure_before_relaxing": {"cell_A": [[3.995, 0.0, 0.0], [0.0, 5.65, 0.0], [0.0, 0.0, 3.995]], "symbols": ["Ge", "Ge", "Ge", "Ge"], "positions_A": [[0.0, 0.0, 0.999], [0.0, 1.412, 2.996], [1.998, 2.825, 2.996], [1.998, 4.238, 0.999]]}, "structure_after_relaxing": {"cell_A": [[3.995, 0.0, 0.0], [0.0, 5.65, 0.0], [0.0, 0.0, 3.995]], "symbols": ["Ge", "Ge", "Ge", "Ge"], "positions_A": [[0.0, 0.0, 0.999], [0.0, 1.412, 2.996], [1.998, 2.825, 2.996], [1.998, 4.238, 0.999]]}}, "second_layer": {"material": "GaAs0.9375Sb0.0625", "cell": "one special quasirandom structure of 32 atoms", "unstrained_a_by_Vegards_law_A": 5.68, "mean_strain_in_plane_percent": -0.53, "strain_along_growth_axis_percent": 0.3, "mean_tensile_stress_in_plane_GPa": -0.9, "mean_bond_lengths_A": {"Ga–As": 2.446, "Ga–Sb": 2.57}, "band_gap_eV": {"HSE06": 1.261, "HSE06 with spin–orbit coupling": 1.147}, "HSE06_valleys_above_conduction_edge_eV": {"Γ": [0.0], "L": [0.4, 0.4, 0.31, 0.31], "Δ": [0.65, 0.65, 0.61], "X": [0.7, 0.7, 0.64]}, "splitting_of_top_two_valence_bands_from_its_parents_under_this_strain_eV": 0.041, "small_cells_own_highest_level_above_the_valence_edge_eV": -0.001, "structure_before_relaxing": {"cell_A": [[7.99, 0.0, 0.0], [0.0, 11.3, 0.0], [0.0, 0.0, 8.058]], "symbols": ["Ga", "As", "Ga", "As", "Ga", "As", "Ga", "As", "Ga", "As", "Ga", "As", "Ga", "As", "Ga", "As", "Ga", "As", "Ga", "As", "Ga", "As", "Ga", "As", "Ga", "As", "Ga", "As", "Ga", "As", "Ga", "Sb"], "positions_A": [[0.0, 0.0, 1.007], [0.0, 1.412, 3.022], [1.998, 2.825, 3.022], [1.998, 4.238, 1.007], [0.0, 0.0, 5.036], [0.0, 1.412, 7.051], [1.998, 2.825, 7.051], [1.998, 4.238, 5.036], [0.0, 5.65, 1.007], [0.0, 7.062, 3.022], [1.998, 8.475, 3.022], [1.998, 9.888, 1.007], [0.0, 5.65, 5.036], [0.0, 7.062, 7.051], [1.998, 8.475, 7.051], [1.998, 9.888, 5.036], [3.995, 0.0, 1.007], [3.995, 1.412, 3.022], [5.993, 2.825, 3.022], [5.993, 4.238, 1.007], [3.995, 0.0, 5.036], [3.995, 1.412, 7.051], [5.993, 2.825, 7.051], [5.993, 4.238, 5.036], [3.995, 5.65, 1.007], [3.995, 7.062, 3.022], [5.993, 8.475, 3.022], [5.993, 9.888, 1.007], [3.995, 5.65, 5.036], [3.995, 7.062, 7.051], [5.993, 8.475, 7.051], [5.993, 9.888, 5.036]]}, "structure_after_relaxing": {"cell_A": [[7.99, 0.0, 0.0], [0.0, 11.3, 0.0], [0.0, 0.0, 8.057]], "symbols": ["Ga", "As", "Ga", "As", "Ga", "As", "Ga", "As", "Ga", "As", "Ga", "As", "Ga", "As", "Ga", "As", "Ga", "As", "Ga", "As", "Ga", "As", "Ga", "As", "Ga", "As", "Ga", "As", "Ga", "As", "Ga", "Sb"], "positions_A": [[0.003, 0.001, 1.007], [0.016, 1.435, 3.004], [1.998, 2.853, 3.004], [1.998, 4.236, 1.007], [0.088, 0.082, 5.035], [0.016, 1.435, 7.067], [1.998, 2.853, 7.067], [1.998, 4.234, 5.035], [0.014, 5.629, 1.007], [0.017, 7.033, 3.006], [1.998, 8.479, 3.017], [1.998, 9.885, 1.007], [0.0, 5.65, 5.035], [0.017, 7.033, 7.065], [1.998, 8.479, 7.054], [1.998, 9.886, 5.035], [3.992, 0.001, 1.007], [3.979, 1.435, 3.004], [5.993, 2.831, 3.022], [5.993, 4.233, 1.007], [3.908, 0.082, 5.035], [3.979, 1.435, 7.066], [5.993, 2.831, 7.049], [5.993, 4.235, 5.035], [3.981, 5.629, 1.007], [3.978, 7.033, 3.006], [5.993, 8.4, 2.935], [5.993, 9.881, 1.007], [3.995, 5.65, 5.035], [3.978, 7.033, 7.065], [5.993, 8.4, 7.136], [5.993, 9.884, 5.035]]}}, "superlattice_before_relaxing": {"cell_A": [[7.99, 0.0, 0.0], [0.0, 11.3, 0.0], [0.0, 0.0, 32.094]], "symbols": ["Ge", "Ge", "Ge", "Ge", "Ge", "Ge", "Ge", "Ge", "Ge", "Ge", "Ge", "Ge", "Ge", "Ge", "Ge", "Ge", "Ge", "Ge", "Ge", "Ge", "Ge", "Ge", "Ge", "Ge", "Ge", "Ge", "Ge", "Ge", "Ge", "Ge", "Ge", "Ge", "Ge", "Ge", "Ge", "Ge", "Ge", "Ge", "Ge", "Ge", "Ge", "Ge", "Ge", "Ge", "Ge", "Ge", "Ge", "Ge", "Ge", "Ge", "Ge", "Ge", "Ge", "Ge", "Ge", "Ge", "Ge", "Ge", "Ge", "Ge", "Ge", "Ge", "Ge", "Ge", "Ga", "As", "Ga", "As", "Ga", "As", "Ga", "As", "Ga", "As", "Ga", "As", "Ga", "As", "Ga", "As", "Ga", "As", "Ga", "As", "Ga", "As", "Ga", "As", "Ga", "As", "Ga", "As", "Ga", "As", "Ga", "Sb", "Ga", "As", "Ga", "As", "Ga", "As", "Ga", "As", "Ga", "As", "Ga", "As", "Ga", "As", "Ga", "As", "Ga", "As", "Ga", "As", "Ga", "As", "Ga", "As", "Ga", "As", "Ga", "As", "Ga", "As", "Ga", "Sb"], "positions_A": [[7.99, 0.0, 0.999], [7.99, 1.412, 2.996], [1.998, 2.825, 2.996], [1.998, 4.238, 0.999], [7.99, 0.0, 4.994], [7.99, 1.412, 6.992], [1.998, 2.825, 6.992], [1.998, 4.238, 4.994], [7.99, 0.0, 8.989], [7.99, 1.412, 10.987], [1.998, 2.825, 10.987], [1.998, 4.238, 8.989], [7.99, 0.0, 12.984], [7.99, 1.412, 14.982], [1.998, 2.825, 14.982], [1.998, 4.238, 12.984], [7.99, 5.65, 0.999], [7.99, 7.062, 2.996], [1.998, 8.475, 2.996], [1.998, 9.888, 0.999], [7.99, 5.65, 4.994], [7.99, 7.062, 6.992], [1.998, 8.475, 6.992], [1.998, 9.888, 4.994], [7.99, 5.65, 8.989], [7.99, 7.062, 10.987], [1.998, 8.475, 10.987], [1.998, 9.888, 8.989], [7.99, 5.65, 12.984], [7.99, 7.062, 14.982], [1.998, 8.475, 14.982], [1.998, 9.888, 12.984], [3.995, 0.0, 0.999], [3.995, 1.412, 2.996], [5.993, 2.825, 2.996], [5.993, 4.238, 0.999], [3.995, 0.0, 4.994], [3.995, 1.412, 6.992], [5.993, 2.825, 6.992], [5.993, 4.238, 4.994], [3.995, 0.0, 8.989], [3.995, 1.412, 10.987], [5.993, 2.825, 10.987], [5.993, 4.238, 8.989], [3.995, 0.0, 12.984], [3.995, 1.412, 14.982], [5.993, 2.825, 14.982], [5.993, 4.238, 12.984], [3.995, 5.65, 0.999], [3.995, 7.062, 2.996], [5.993, 8.475, 2.996], [5.993, 9.888, 0.999], [3.995, 5.65, 4.994], [3.995, 7.062, 6.992], [5.993, 8.475, 6.992], [5.993, 9.888, 4.994], [3.995, 5.65, 8.989], [3.995, 7.062, 10.987], [5.993, 8.475, 10.987], [5.993, 9.888, 8.989], [3.995, 5.65, 12.984], [3.995, 7.062, 14.982], [5.993, 8.475, 14.982], [5.993, 9.888, 12.984], [0.003, 0.001, 16.988], [0.016, 1.435, 18.985], [1.998, 2.853, 18.985], [1.998, 4.236, 16.988], [0.088, 0.082, 21.016], [0.016, 1.435, 23.047], [1.998, 2.853, 23.047], [1.998, 4.234, 21.016], [0.014, 5.629, 16.988], [0.017, 7.033, 18.986], [1.998, 8.479, 18.998], [1.998, 9.885, 16.988], [0.0, 5.65, 21.016], [0.017, 7.033, 23.046], [1.998, 8.479, 23.035], [1.998, 9.886, 21.016], [3.992, 0.001, 16.988], [3.979, 1.435, 18.985], [5.993, 2.831, 19.002], [5.993, 4.233, 16.988], [3.908, 0.082, 21.016], [3.979, 1.435, 23.047], [5.993, 2.831, 23.03], [5.993, 4.235, 21.016], [3.981, 5.629, 16.988], [3.978, 7.033, 18.986], [5.993, 8.4, 18.915], [5.993, 9.881, 16.988], [3.995, 5.65, 21.016], [3.978, 7.033, 23.046], [5.993, 8.4, 23.117], [5.993, 9.884, 21.016], [0.003, 0.001, 25.044], [0.016, 1.435, 27.042], [1.998, 2.853, 27.042], [1.998, 4.236, 25.044], [0.088, 0.082, 29.073], [0.016, 1.435, 31.104], [1.998, 2.853, 31.104], [1.998, 4.234, 29.073], [0.014, 5.629, 25.044], [0.017, 7.033, 27.043], [1.998, 8.479, 27.054], [1.998, 9.885, 25.044], [0.0, 5.65, 29.073], [0.017, 7.033, 31.102], [1.998, 8.479, 31.091], [1.998, 9.886, 29.073], [3.992, 0.001, 25.044], [3.979, 1.435, 27.042], [5.993, 2.831, 27.059], [5.993, 4.233, 25.044], [3.908, 0.082, 29.073], [3.979, 1.435, 31.104], [5.993, 2.831, 31.087], [5.993, 4.235, 29.073], [3.981, 5.629, 25.044], [3.978, 7.033, 27.043], [5.993, 8.4, 26.972], [5.993, 9.881, 25.044], [3.995, 5.65, 29.073], [3.978, 7.033, 31.102], [5.993, 8.4, 31.173], [5.993, 9.884, 29.073]]}, "superlattice_after_relaxing": {"cell_A": [[7.99, 0.0, 0.0], [0.0, 11.3, 0.0], [0.0, 0.0, 32.094]], "symbols": ["Ge", "Ge", "Ge", "Ge", "Ge", "Ge", "Ge", "Ge", "Ge", "Ge", "Ge", "Ge", "Ge", "Ge", "Ge", "Ge", "Ge", "Ge", "Ge", "Ge", "Ge", "Ge", "Ge", "Ge", "Ge", "Ge", "Ge", "Ge", "Ge", "Ge", "Ge", "Ge", "Ge", "Ge", "Ge", "Ge", "Ge", "Ge", "Ge", "Ge", "Ge", "Ge", "Ge", "Ge", "Ge", "Ge", "Ge", "Ge", "Ge", "Ge", "Ge", "Ge", "Ge", "Ge", "Ge", "Ge", "Ge", "Ge", "Ge", "Ge", "Ge", "Ge", "Ge", "Ge", "Ga", "As", "Ga", "As", "Ga", "As", "Ga", "As", "Ga", "As", "Ga", "As", "Ga", "As", "Ga", "As", "Ga", "As", "Ga", "As", "Ga", "As", "Ga", "As", "Ga", "As", "Ga", "As", "Ga", "As", "Ga", "Sb", "Ga", "As", "Ga", "As", "Ga", "As", "Ga", "As", "Ga", "As", "Ga", "As", "Ga", "As", "Ga", "As", "Ga", "As", "Ga", "As", "Ga", "As", "Ga", "As", "Ga", "As", "Ga", "As", "Ga", "As", "Ga", "Sb"], "positions_A": [[7.991, 0.026, 1.011], [7.987, 1.488, 2.983], [1.998, 2.894, 3.008], [1.998, 4.266, 0.996], [7.989, 0.07, 4.986], [7.991, 1.483, 6.986], [1.998, 2.896, 7.001], [1.998, 4.305, 5.002], [7.99, 0.07, 8.986], [7.991, 1.484, 10.983], [1.998, 2.897, 11.0], [1.998, 4.306, 9.0], [7.989, 0.082, 12.984], [7.987, 1.43, 15.022], [1.998, 2.833, 14.95], [1.998, 4.317, 12.998], [7.997, 5.666, 1.04], [7.987, 7.153, 2.989], [1.998, 8.563, 2.995], [1.998, 9.916, 0.958], [7.991, 5.721, 4.982], [7.991, 7.129, 6.987], [1.998, 8.544, 6.999], [1.998, 9.959, 5.001], [7.991, 5.718, 8.986], [7.991, 7.13, 10.983], [1.998, 8.545, 11.004], [1.998, 9.955, 9.0], [7.991, 5.733, 12.988], [7.986, 7.092, 15.018], [1.998, 8.498, 14.965], [1.998, 9.97, 13.002], [3.994, 0.026, 1.011], [3.998, 1.488, 2.983], [5.993, 2.906, 2.994], [5.993, 4.263, 0.962], [3.996, 0.07, 4.986], [3.994, 1.483, 6.986], [5.993, 2.896, 6.998], [5.993, 4.307, 4.998], [3.995, 0.07, 8.986], [3.994, 1.484, 10.983], [5.993, 2.897, 11.004], [5.993, 4.306, 9.0], [3.996, 0.082, 12.984], [3.999, 1.43, 15.022], [5.993, 2.846, 14.968], [5.993, 4.32, 13.004], [3.989, 5.666, 1.04], [3.998, 7.153, 2.989], [5.993, 8.57, 3.029], [5.993, 9.91, 0.995], [3.994, 5.721, 4.982], [3.995, 7.129, 6.986], [5.993, 8.541, 7.009], [5.993, 9.96, 5.025], [3.994, 5.718, 8.986], [3.995, 7.13, 10.983], [5.993, 8.542, 10.995], [5.993, 9.955, 9.001], [3.994, 5.733, 12.988], [3.999, 7.092, 15.018], [5.993, 8.505, 14.933], [5.993, 9.971, 12.98], [0.001, -0.023, 16.977], [0.02, 1.363, 19.004], [1.998, 2.785, 18.977], [1.998, 4.2, 16.98], [0.089, 0.012, 21.027], [0.014, 1.365, 23.053], [1.998, 2.78, 23.037], [1.998, 4.166, 21.01], [0.005, 5.62, 16.956], [0.019, 6.95, 19.004], [1.998, 8.394, 19.007], [1.998, 9.844, 17.023], [0.0, 5.579, 21.031], [0.017, 6.968, 23.052], [1.998, 8.412, 23.031], [1.998, 9.816, 21.015], [3.994, -0.023, 16.977], [3.975, 1.363, 19.004], [5.993, 2.749, 19.015], [5.993, 4.194, 17.021], [3.906, 0.012, 21.027], [3.981, 1.365, 23.053], [5.993, 2.761, 23.028], [5.993, 4.166, 21.018], [3.99, 5.62, 16.956], [3.976, 6.95, 19.004], [5.993, 8.309, 18.891], [5.993, 9.838, 16.984], [3.995, 5.579, 21.031], [3.979, 6.968, 23.052], [5.993, 8.336, 23.099], [5.993, 9.814, 20.987], [0.003, -0.067, 25.045], [0.014, 1.365, 27.04], [1.998, 2.779, 27.027], [1.998, 4.165, 25.033], [0.088, 0.001, 29.064], [0.02, 1.407, 31.068], [1.998, 2.85, 31.125], [1.998, 4.159, 29.049], [0.013, 5.561, 25.045], [0.016, 6.967, 27.041], [1.998, 8.411, 27.037], [1.998, 9.818, 25.034], [-0.0, 5.568, 29.061], [0.017, 6.993, 31.074], [1.998, 8.459, 31.103], [1.998, 9.808, 29.048], [3.992, -0.067, 25.045], [3.981, 1.365, 27.04], [5.993, 2.76, 27.041], [5.993, 4.165, 25.034], [3.907, 0.001, 29.064], [3.975, 1.407, 31.068], [5.993, 2.815, 31.096], [5.993, 4.158, 29.045], [3.982, 5.561, 25.045], [3.979, 6.967, 27.041], [5.993, 8.335, 26.961], [5.993, 9.813, 25.03], [3.995, 5.568, 29.061], [3.979, 6.993, 31.074], [5.993, 8.369, 31.221], [5.993, 9.803, 29.075]]}, "run_times": ["r²SCAN+rVV10 relaxation of a strained layer in VASP, 2 runs (4 to 32 atoms): 65 to 1,062 s each on 16 vCPUs (AMD EPYC, Intel Xeon).", "r²SCAN and HSE06 levels of a strained layer in VASP, 2 runs (4 to 32 atoms): 246 to 1,962 s each on 16 vCPUs (AMD EPYC, Intel Xeon).", "r²SCAN levels of a strained layer, without and with spin–orbit coupling, in VASP, 2 runs (4 to 32 atoms): 62 to 619 s each on 16 vCPUs (AMD EPYC, Intel Xeon).", "r²SCAN relaxation of the superlattice in VASP (128 atoms): 1,460 s on 60 vCPUs (Intel Xeon)."]}